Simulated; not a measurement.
{"formula": "KNaBeBr4", "space_group": "P2_1/m", "property": "refractive index and optical absorption", "method": {"name": "r²SCAN+rVV10 by independent particles, moved to HSE06's gap, without excitons, local fields, phonons or spin–orbit coupling", "program": "dft", "known_error": "In our tests on 54 crystals with direct gaps over 1.2 eV, it missed the refractive index measured below the gap by 3% on average, while Abbe numbers were about a quarter too high, and absorption near the edge was often only half the measured."}, "notes": ["The onsets rest on HSE06's gap, which is too narrow in such halides, and leave out excitons, which lower a real edge and so take back part of that error. In our tests on five, that gap lay from 1.5 eV under the measured edge of absorption to 0.3 above it.", "The remaining notes are on the crystal's structure and ground state.", "The gap of a halide in r²SCAN+rVV10 is typically 25 to 35% too narrow, by our tests."], "caution": "Some of these results are doubtful; see the notes after them.", "structure": {"cell": {"a": 6.712, "b": 7.104, "c": 8.586, "beta": 108.2}, "sites": [["K", "2e", 0.2351, 0.25, 0.4333], ["Na", "2e", 0.2738, 0.25, 0.9474], ["Be", "2e", 0.7139, 0.25, 0.8135], ["Br", "2e", 0.9013, 0.25, 0.6439], ["Br", "2e", 0.9117, 0.25, 0.0673], ["Br", "4f", 0.4958, 0.5052, 0.2346]], "relaxed_in": "r²SCAN+rVV10", "starting_structure": "a calculated one from the Alexandria database"}, "values": {"refractive_index_at_long_wavelengths": 1.73, "electronic_permittivity": 2.98, "refractive_index_at_589_nm": 1.75, "birefringence_at_long_wavelengths": 0.006, "birefringence_at_589_nm": 0.006, "abbe_number": 39, "onset_of_direct_absorption_at_1_per_μm_eV": 5.77, "onset_above_band_gap_eV": 0.15, "onset_of_direct_absorption_at_10_per_μm_eV": 6.75, "direct_absorption_at_589_nm_per_μm": 0, "efficiency_of_an_ideal_solar_cell_0.5_μm_thick_by_direct_absorption_percent": 0.0}, "ground_state": {"method": "r²SCAN+rVV10", "program": "dft", "energy_above_hull_meV_per_atom": 3, "magnetic_order": "none"}, "notes_on_the_results": {"notes": ["Every transition is moved up by 0.54 eV, which makes the least direct gap 5.61 eV, as in HSE06. That is also its band gap.", "The transition across r²SCAN+rVV10's least direct gap, at Γ, is allowed: its Kane energy 2|p|²/m is 2.35 eV, as a mean over polarisations.", "Some polarisation reaches 1 per μm at 5.64 eV, and at 6.14 eV all of them do, a spread of 0.51 eV. The first polarisation lies along b and the last perpendicular to the ab plane, 90° apart.", "Up to 13 eV, the mean ε₂, smoothed by 0.1 eV, has a peak of 5.8 at 9.9 eV.", "Spin–orbit coupling, which is left out, narrows the band gap by 0.08 eV, and may move the onsets by as much."]}, "run_times": {"this_property": ["HSE06 single point with band energies (14 atoms, 18 k-points, bands at 7 k-points): 14 s on 16 vCPUs (AMD EPYC).", "r²SCAN+rVV10 single point with independent-particle optics (14 atoms, 48 k-points, 24-point k-mesh for the optics, 118 bands, k·p interpolation between the k-points): 1.7 min on 4 vCPUs (Intel Xeon).", "r²SCAN+rVV10 single point with independent-particle optics (14 atoms, 48 k-points, 1 k-point for the optics, 39 empty bands): 23 s on 4 vCPUs (AMD EPYC).", "Together these used 12 vCPU-minutes."]}}